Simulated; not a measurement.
{"formula": "Rb2IrN2", "space_group": "P-3m1", "property": "relaxed structure and formation energy", "method": {"name": "r²SCAN+rVV10", "program": "our DFT code"}, "notes": ["A learned potential took the relaxation's first steps, and DFT finished it. No distortion of lower symmetry was looked for, except any that an order of spins or orbitals brings, so the crystal may be unstable against one.", "The values with spin–orbit coupling rest on a further run, with no atom moved. All the others leave it out. In our tests on six compounds, our DFT code and VASP differed by 0.01 eV per atom on average in the coupling's effect on the formation energy.", "The hull is built from a list of measured and predicted phases of these elements, in the same method. Most of those were relaxed by a learned potential and then loosely by DFT, which in a few left the potential's cell as it was.", "In our tests the cohesive energies of 22 transition metals missed by 0.4 eV per atom on average, and a compound carries its elements' errors in proportion.", "The states at the Fermi level are averaged over about 0.1 eV.", "The formation energy is relative to bcc Rb, fcc Ir and N₂ molecules.", "Our list of phases has no other structure of this formula, so none was compared."], "structure": {"cell": {"a": 5.339, "c": 4.909}, "sites": [["Rb", "2d", "1/3", "2/3", 0.3092], ["Ir", "1a", 0, 0, 0], ["N", "2c", 0, 0, 0.3759]], "relaxed_in": "r²SCAN+rVV10", "before_relaxation": {"source": "a calculated one, made by putting other elements into a structure from the Materials Project or the Crystallography Open Database and relaxing it with the learned potential PET-OMat", "space_group": "P-3m1", "cell": {"a": 5.524, "c": 4.961}, "sites": [["Rb", "2d", "1/3", "2/3", 0.2899], ["Ir", "1a", 0, 0, 0], ["N", "2c", 0, 0, 0.3764]]}}, "values": {"formation_energy_eV_per_atom": -0.1, "energy_above_hull_meV_per_atom": 95, "cohesive_energy_eV_per_atom": 3.87, "band_gap_eV": 0.0, "states_at_fermi_level_per_eV_per_atom": 0.18, "unenhanced_sommerfeld_coefficient_mJ_per_K2_per_mol_of_atoms": 0.43, "density_g_per_cm3": 5.36, "volume_Å3_per_atom": 24.24, "magnetic_order": "none", "formation_energy_with_spin_orbit_eV_per_atom": -0.081, "band_gap_with_spin_orbit_eV": 0.0, "states_at_fermi_level_with_spin_orbit_per_eV_per_atom": 0.19, "dimensions_of_bonding": 3, "is_polar": false, "nearest_neighbours_Å": {"N–N": 1.22, "Ir–N": 1.85, "Rb–N": 3.1}, "neighbours": {"Rb": "6 N (3 at 3.10 and 3 at 3.45 Å) and 3 Ir at 3.44 Å", "Ir": "2 N at 1.85 Å (180° apart)", "N": "1 N at 1.22 Å, 1 Ir at 1.85 Å (N–N–Ir 180°) and 6 Rb (3 at 3.10 and 3 at 3.45 Å)"}, "shortest_distances_of_other_pairs_Å": {"Rb–Rb": 3.61}, "lowest_mixture_of_other_formulas": [{"formula": "Rb5Ir3N3", "space_group": "P-62m", "share_of_atoms": 0.629, "formation_energy_eV_per_atom": -0.177, "structure_is_by_analogy": true}, {"formula": "RbN2", "space_group": "Cmcm", "share_of_atoms": 0.343, "formation_energy_eV_per_atom": -0.246, "structure_is_from": "Alexandria"}, {"formula": "Ir", "share_of_atoms": 0.029}], "energy_above_that_mixture_meV_per_atom": 95}, "notes_on_the_results": {"notes": ["No lower state came from starting with parallel spins. The first, coarse run had moments, which died in the relaxation."], "on_the_method": {"known_error": "On compounds with a large volume per atom in our tests, it missed measured formation enthalpies by 0.06 eV per atom and volumes by 1.7% on average. Its competing phases and elements may have used any of our builds. Put on one zero, their energies agreed within 0.13 meV per atom in nine of ten, but about one magnetic run in fifty ended in another state."}}, "run_times": {"relaxation_and_ground_state": ["Our DFT code, r²SCAN+rVV10 single point, 5 runs (5 atoms): from 7 s (336 k-points, light settings) to 14 s (336 k-points, spin-polarised, light settings) on 4 vCPUs (Intel Xeon), summing to 53 s.", "Our DFT code, r²SCAN+rVV10 relaxation, 3 runs (5 atoms): from 6 s to 11 s (both of those: 384 k-points, spin-polarised, 6 steps) on 16 vCPUs, summing to 24 s.", "Our DFT code, r²SCAN+rVV10 single point with band energies (5 atoms, 486 k-points, bands at 228 k-points): 7 s on 16 vCPUs (Intel Xeon).", "Our DFT code, r²SCAN+rVV10 single point with density of states (5 atoms, 243 k-points, 1,944-point k-mesh for the density of states): 14 s on 4 vCPUs (Intel Xeon).", "Our DFT code, r²SCAN+rVV10+SOC single point with density of states (5 atoms, 243 k-points, 1,944-point k-mesh for the density of states): 10 s on 16 vCPUs (Intel Xeon).", "Together these used 15 vCPU-minutes."]}}